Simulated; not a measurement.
{"formula": "Sc5Ir2Ga5", "space_group": "Immm", "property": "Bader charges", "method": {"name": "r²SCAN, with Bader's analysis of the density", "program": "our DFT code", "known_error": "In our tests on over 100 crystals, our DFT code's and VASP's mean charges of an element differed by 0.01 e in the median, and by about 0.3 e at most, in perchlorates, where our DFT code's match a calculation with all the electrons."}, "notes": ["Sites are numbered by element in the order of the structure's list, and are given only where an element's atoms differ by 0.05 e or more.", "A Bader charge is not an oxidation state: in a salt it's usually smaller, and in an alloy it also counts how the atoms share the space.", "Our own script averages the atoms' charges, and gives any maximum of the density on a bond between two like atoms of a non-metal or metalloid to those atoms.", "Electrons between the atoms, as in an electride, count as an atom's unless the density has a maximum there.", "The values leave out spin–orbit coupling."], "values": {"mean_charges_e": {"Sc": 1.47, "Ir": -1.98, "Ga": -0.68}, "charges_of_unlike_sites_e": {"Ga1": -0.86, "Ga2": -0.73, "Ga3": -0.54}, "mean_basin_volumes_Å3": {"Sc": 12.0, "Ir": 26.6, "Ga": 20.6}}, "structure": {"cell": {"a": 4.406, "b": 8.71, "c": 11.279}, "sites": [["Sc", "2a", 0, 0, 0], ["Sc", "8l", 0, 0.3125, 0.1475], ["Ir", "4j", 0.5, 0, 0.1568], ["Ga", "2c", 0.5, 0.5, 0], ["Ga", "4h", 0, 0.2901, 0.5], ["Ga", "4i", 0, 0, 0.2605]], "relaxed_in": "r²SCAN", "starting_structure": "a calculated one from the Alexandria database"}, "ground_state": {"method": "r²SCAN", "program": "our DFT code", "energy_above_hull_meV_per_atom": 36, "magnetic_order": "none"}, "run_times": {"this_property": ["Our DFT code, r²SCAN single point with Bader charges (12 atoms, 432 k-points): 13 s on 16 vCPUs (AMD EPYC)."]}}